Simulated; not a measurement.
{"formula": "BN", "space_group": "P6_3/mmc", "property": "point defect", "of": {"defect": "Si on N's site"}, "method": {"name": "r²SCAN+rVV10 supercell at one k-point, searched from several starting structures in PBEsol, corrected for its size, and set against HSE06's band edges", "program": "VASP 6.6.1, with our DFT code for the band edges and the permittivity, and pydefect 0.10.1 for the correction", "known_error": "Twenty-four acceptors' levels were 0.26 eV from measured ones on average, and mostly too deep; formation energies were 0.5 eV off for Schottky and Frenkel pairs, nearly all in halides, and a like calculation of neutral oxygen vacancies was 0.8 eV off."}, "notes": ["Charges from +3 to −1 were calculated, in a supercell of 96 atoms whose images lie 10.0 Å apart. There, at one mean-value k-point, away from Γ, VASP relaxed 14 defect structures with PBEsol, and then, with r²SCAN+rVV10, the best at each charge that the defect held. A relaxation stops, often at its first step in the second functional, once it is predicted to gain under 4 meV more in the first or 8 meV in the second, and that gain is counted. One that runs out of steps may have up to 50 meV left. The size correction (after Kumagai and Oba) uses a static permittivity of 3.0 to 6.3 by axis.", "Only the nearest neighbours are listed, so longer bonds may be left out.", "The remaining notes are on the crystal's structure and ground state.", "A crystal with this formula and space group has been made, but this one began from another, predicted structure, and needn't have the same arrangement of atoms.", "The gap in r²SCAN+rVV10 is typically 20 to 30% too narrow, by our tests."], "caution": "Some of these results are doubtful; see the notes after them.", "structure": {"cell": {"a": 2.5, "c": 6.587}, "sites": [["B", "2b", 0, 0, 0.25], ["N", "2c", "1/3", "2/3", 0.25]], "relaxed_in": "r²SCAN+rVV10", "starting_structure": "a calculated one from the Alexandria database"}, "values": {"stable_charges": null, "transition_levels": null, "formation_energy_with_fermi_level_at_valence_band_top_eV": null, "formation_energy_with_fermi_level_in_mid_gap_eV": null}, "ground_state": {"method": "r²SCAN+rVV10", "program": "our DFT code", "energy_above_hull_meV_per_atom": 0, "magnetic_order": "none"}, "notes_on_the_results": {"notes": ["The band edges are HSE06's, by our DFT code, 4.9 eV apart. Aligned by the mean electrostatic potential, HSE06's valence-band top lies 0.53 eV below r²SCAN+rVV10's, and its conduction-band bottom 0.19 eV above r²SCAN+rVV10's, whose gap is 4.16 eV with the supercell's settings. Unless it is said below, a deep level stays put while those edges move, so its depth changes by that edge's shift.", "The defect's levels aren't settled, since at a charge of +3 the whole cell rearranged. Started from the same rearrangement, the perfect supercell falls by 0.16 eV in PBEsol, so at the search's rough settings the crystal itself isn't stable.", "The study goes on without counting those runs of the defect, so none of the numbers below is settled. As the Fermi level rises through the gap, the defect's charge goes from +2 to +1, then 0, then −1. (+2/+1) lies 0.20 eV above the valence-band top and 4.67 eV below the conduction-band bottom. (+1/0) isn't settled: it comes out 2.21 eV above the valence-band top and 2.66 eV below the conduction-band bottom, but would move towards the trapped hole's level by as much as that one is too deep. The crossing (+1/−1) doesn't depend on that, and lies 2.72 eV above the valence-band top. (0/−1) lies 3.23 eV above the valence-band top and 1.64 eV below the conduction-band bottom: its hole traps itself on a single Si (one with 3 B neighbours). That comes from the closed shell's own orbital, counted from the band edge, which avoids the self-interaction that spreads such a carrier. This level moves with that edge, so HSE06's shift is no part of its depth. In our tests a carrier that spreads this far over its neighbours came out 0.2 to 0.3 eV too deep in a cell of the usual size.", "At a charge of −1, it has 3 B at 1.87 Å, where N had 3 B at 1.44 Å, and lies 1.1 Å off the site. At a charge of +1, it has 3 B at 1.90 to 1.93 Å and 1 N at 1.96 Å, where N had 3 B at 1.44 Å, and lies 1.4 Å off the site. At a charge of +2, with one unpaired electron and 59% of the atoms' spin on one Si, two B and one N, it has 1 N at 1.90 Å and 3 B at 1.94 to 2.00 Å, where N had 3 B at 1.44 Å, and lies 1.4 Å off the site. At a charge of 0 the defect has the trapped hole. 36% of its orbital is on one Si, with 23% in all on three B nearby. The Si's 3 bonds to B, of 1.87 Å, lengthen by 0.02 Å.", "Formation energy, not settled: 6.35 eV with the Fermi level in mid-gap (3.95 eV at the valence-band top and 4.71 eV at the conduction-band bottom), under the conditions of growth that favour the defect most, with chemical potentials, counted from the elements at 0 K, of 0.00 eV for Si and −2.76 eV for N, in equilibrium with elemental Si and solid SiB₃ from the Materials Project.", "At a charge of 0 the defect can capture an electron from the conduction-band bottom, which frees 1.64 eV. Its luminescence isn't settled, since its levels aren't, so these numbers are only for information. The atoms then move, by 1.9 amu^½ Å in mass-weighted distance, and give 0.49 eV to phonons, so the emission peaks at 1.16 eV. Of that relaxation, 0.13 eV is the correction for the cell's size, mostly for the ions' polarisation beyond it. The motion and its forces are only those within the cell. By the forces that set off that motion, the phonons' mean energy is 103 meV, and so the Huang–Rhys factor is 4.7. That makes the band 0.53 eV wide at half its height in the cold, and 0.54 eV at 300 K. The two states' parabolas cross 0.69 eV up, which is the classical barrier to capture without light. Any error in HSE06's gap passes into these energies.", "At a charge of +3 at least one starting structure didn't settle, or rearranged the whole cell, and is left out. That near the valence-band top, and at so high a charge, (+2/+1) may not lie in the gap at all, given the error of the correction for the cell's size.", "These further numbers aren't settled. Another state at a charge of +3 isn't counted, since the whole cell rearranged. If it is counted, then by r²SCAN+rVV10's own states, at +3, +2, +1, 0 and −1, without the trapped one, the uncounted state at a charge of +3 misses being stable by 0.12 eV. A rearranged cell's energy may include the 0.16 eV that the perfect supercell gains too."]}, "run_times": {"this_property": ["Our DFT code, r²SCAN single point, 2 runs (4 atoms): 3 s (324 k-points) and 4 s (1,350 k-points) on 4 vCPUs (AMD EPYC).", "Our DFT code, r²SCAN single point with band energies, 4 runs (4 atoms, 324 k-points): from 3 s (bands at 15 k-points) to 5 s (bands at 158 k-points) on 4 vCPUs (AMD EPYC), summing to 15 s.", "Our DFT code, HSE06 single point with band energies (4 atoms, 192 k-points, bands at 5 k-points): 9 s on 16 vCPUs (AMD EPYC).", "Our DFT code, r²SCAN single point with band energies (4 atoms, 720 k-points, bands at 4 k-points): 4 s on 4 vCPUs (AMD EPYC).", "Our DFT code, r²SCAN DFPT Γ-point phonons, permittivity and Born charges with their ground state (4 atoms, 324 k-points, further k-points of its own for the field's response): 11 s on 4 vCPUs (AMD EPYC).", "pydefect, finite-size charge corrections, 20 runs: 2 to 6 s each on 4 vCPUs (AMD EPYC), summing to 68 s.", "Its runs, timed or not, include those on the perfect crystal, and any on an element, but not those behind its hull of competing phases."]}}